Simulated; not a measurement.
{"formula": "WCo2Rh", "space_group": "Ama2", "property": "magnetic ground state among collinear orders", "method": {"name": "r²SCAN", "program": "dft", "known_error": "On metals of V to Ni other than oxides and halides in our tests, it told rightly whether a magnet has a net moment or is an antiferromagnet in 82 of 96, made strong magnets' net moments 14% too large on average, and gave moments to 13 of 22 that have no magnetic order. Its competing phases and elements may have used any of our builds. Put on one zero, their energies agreed within 0.13 meV per atom in nine of ten, but about one magnetic run in fifty ended in another state."}, "notes": ["The moments are spins alone, and a site's is that within a sphere whose radius is about 0.4 of its atom's shortest bond.", "A label such as Co1 counts that element's sites, in the structure's order.", "The values with spin–orbit coupling rest on a further run, with no atom moved and the spins started along c. All the others leave it out.", "r²SCAN puts the magnetic metals Cr, Fe and Co too low in energy beside many of their compounds, so one that has been made can seem unstable, most of all where that element is among its competing phases.", "Plain r²SCAN's moments in the antiferromagnetic metals that we tested were about right where the measured ones are large, but 1 to 2 μB too high where those are about 2 μB or less. Plain r²SCAN also gives moments, small or large, to many metals that have no magnetic order."], "caution": "Some of these results are doubtful; see the notes after them.", "structure": {"cell": {"a": 4.228, "b": 9.111, "c": 5.203}, "sites": [["W", "4b", 0.25, 0.1684, 0], ["Co", "4b", 0.25, 0.1638, 0.4872], ["Co", "4b", 0.25, 0.4172, 0.7452], ["Rh", "4b", 0.25, 0.4138, 0.2371]], "relaxed_in": "r²SCAN", "starting_structure": "a calculated one from the Open Quantum Materials Database"}, "values": {"magnetic_order": "antiferromagnetic", "kind_of_order_is_decided_in_this_method": true, "net_moment_μB_per_formula_unit": 0.0, "site_moments_μB": {"W": [0.12, -0.12, 0.02, -0.02], "Co1": [1.41, -1.41, 1.21, -1.21], "Co2": [1.35, -1.35, 1.24, -1.24], "Rh": [0.11, -0.11, 0.08, -0.08]}, "with_spin_orbit": {"sizes_of_spin_moments_μB": {"Co": {"from": 1.2, "to": 1.4}}}, "without_it_on_the_same_k_points": {"sizes_of_spin_moments_μB": {"Co": {"from": 1.21, "to": 1.41}}}, "list_of_orders": [{"order": "the ground state's order (spins opposed in none of the Co1–Co2 pairs at 2.56 Å and half at 2.66 Å)", "energy_meV_per_magnetic_atom": -7.3}, {"order": "parallel spins", "energy_meV_per_magnetic_atom": 0}, {"order": "spins opposed in none of the Co1–Co2 pairs at 2.56 Å and all at 2.66 Å", "energy_meV_per_magnetic_atom": 7.5}, {"order": "spins opposed in 1/3 of the Co1–Co2 pairs at 2.56 Å and none at 2.66 Å", "energy_meV_per_magnetic_atom": 17.5}, {"order": "spins opposed in all of the Co1–Co2 pairs at 2.56 Å and none at 2.66 Å", "energy_meV_per_magnetic_atom": 56}]}, "ground_state": {"method": "r²SCAN", "program": "dft", "energy_above_hull_meV_per_atom": 95}, "notes_on_the_results": {"notes": ["By their coarse meshes of k-points, the list's energies can be several meV off.", "Spins are parallel out to 2.60 Å, and opposed in half of the Co1–Co2 pairs at 2.67 Å and in none of the Co1–Co1 pairs at 3.66 Å.", "This is the lowest state found from 15 collinear starts. The list's distances and energies, per Co, are from rougher runs with fewer k-points, on the structure relaxed from parallel spins. With the two compared states relaxed and with the full k-points, this state lies 10.2 meV per Co below parallel spins. The list leaves out further states, from +33 up.", "In its magnetic order, a distortion strains the crystal by up to 0.3%, which is averaged out in the structure that is given."]}}